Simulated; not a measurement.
{"title": "CH₃Cl breaking its C–Cl bond, on bare TiN(111), ending in Ti", "sort": "an etchant's dissociation", "process": "chemical etching, by neutral molecules or atoms in a vacuum, with no ions, light or solvent", "equation": "the surface + CH₃Cl(g) → CH₃ (on 3 Ti) + Cl (on 3 Ti)", "notation": "A star marks an atom that is bound to the rest of the solid, a dot a dangling bond, and (g) one molecule or atom in the gas.", "surface": "bare TiN(111), ending in Ti.", "molecules": ["CH₃Cl, chloromethane"], "series": [{"series": "A molecule breaks one of its bonds on a bare surface (the surface: bare TiN(111), ending in Ti)", "what_changes": "the etchant", "here": "CH₃Cl"}, {"series": "A molecule breaks one of its bonds on a bare surface (the etchant: CH₃Cl)", "what_changes": "the surface and its site", "here": "bare TiN(111), ending in Ti"}], "method": {"slab": "The slab was cut from the bulk crystal, with 7 atomic layers, of which 4 are Ti. The lowest 3 are held at the bulk's places. A held layer of O covers its back. For this record DFT relaxed all but the 48 held atoms of the slab's 96 (Ti₄₈N₃₆O₁₂), in a periodic cell of 10.35 by 10.35 Å at 120° (0.93 nm²) that is 27.5 Å high.", "dft": "Plane-wave PAW DFT, with a cutoff of 540 eV (around which the plane waves fade out), a 3×3 mesh of k-points shifted from Γ by 0.5 and 0.5 of a step, Gaussian smearing of 0.2 eV and a dipole correction. Each gas is one molecule in a box, at the same cutoff. Structures were converged on r²SCAN+rVV10's own forces, to 0.03 eV/Å unless a doubt says otherwise, by our optimiser, in which a learned potential only chooses the next point. Each energy is then a single point with a search for lower electronic states, magnetic ones included. The values in rev-vdW-DF2 and RPBE are such single points on r²SCAN+rVV10's structures, and not those methods' own minima or saddles. RPBE has no dispersion term, so can put a state that dispersion binds, as it does a large adsorbed molecule, far too high.", "search": "Paths were searched with the potential PET-MAD (PET-MAD-S 1.6, learned from r²SCAN without spin), with D3(BJ) added. From 2 choices of reacting atoms it relaxed 112 poses with the bonds half made, tried to climb from 17 of them to saddles, and drove the bonds from 10 other starts, and found 6 paths, repeats included. The choices were of these sorts: with only Cl drawn to Ti; with Cl drawn to Ti and C to Ti. 2 of the lowest paths were then tried in DFT. The record gives one that runs downhill from the gas if there is one, and otherwise the lowest, preferring those without side reactions. A lower path, or another reaction altogether, may exist. Any barrier between the gas and the path's start wasn't searched for in DFT. Beside those counts, a second search from 40 new starts, with another learned potential, offered DFT no further path. The lowest product was sought from poses of the whole gas, and then by 349 relaxations in another learned potential, with the fragments set down at random sites or as in like cases' products. DFT relaxed 4 of the forms that those searches gave. The times that are listed leave out those searches' runs on the potentials.", "zero_point_terms": "They are harmonic, from the vibrations of 12 atoms at and around the reacting bonds, with all the others held.", "warnings": "The optimiser's points go through the program's interface for dynamics, which can warn of a trajectory's energy whenever the search jumps to an unrelated structure. A real change of electronic state at a given structure shows against its single point, and is then listed as a doubt."}, "known_errors": ["This sort of step hasn't been checked against measurements. Where 17 saddles from the same search were set against experiments, mostly for small molecules on silicon and metals, r²SCAN+rVV10's energy from the gas was off by 0.38 eV on average (70% of their mean size), and too low in 16. In a related check of 14 measured bonds of H, O, Cl and I atoms to metals, r²SCAN+rVV10 overbound by a mean 12% (28% in the four with a halogen), where RPBE erred by 5%.", "In a random 44 steps with a whole barrier, a harder search from another seed moved that by a mean 0.04 eV (3%), and lowered no highest saddle by over 0.05 eV, but in two it found only a barrier 0.3 or 0.5 eV (5 or 48%) higher. Of eight with a partial or stray path, it lowered one by 1.05 eV (75% of those barriers' mean). Of 11 with no barrier, it gave a saddle in one. ", "Energies are electronic ones, extrapolated to no smearing, with no zero-point, thermal or entropy terms and no spin–orbit coupling. They hold for this slab and coverage, and the slab's size wasn't varied for this case."], "doubts": ["Some of these results are doubtful; see the notes after them."], "reacting_bonds": {"mechanism_searched": "One C–Cl bond parts. The halves were drawn towards open atoms of the surface, but are free to end anywhere, or to part further.", "site_and_mechanism": "with Cl drawn to Ti and C to Ti", "bonds_to_break": ["Cl101–C97"], "pairs_that_the_search_drew_together": ["Ti73–Cl101", "Ti74–C97"]}, "outcome": "No barrier was found along this path. DFT followed it downhill to the reacted state. It starts 0.71 eV below the reactants apart, with the gas's nearest atom 2.5 Å from one of the surface's. That took a rough scan of the bonds' lengths out of a shallow minimum, which rose by no more than 0.02 eV. The lowest product found with no other bond of the gas parted is another form of CH₃ (on 3 Ti) + Cl (on 3 Ti).", "values": [{"quantity": "barrier from the path's start to its end", "definition": "No saddle was found, in r²SCAN+rVV10. The other methods didn't test that.", "eV": {"r²SCAN+rVV10": 0.0}}, {"quantity": "adsorption energy", "definition": "The energy of the path's start less that of the reactants apart. It's negative where the gas binds, before it reacts. Only places near the reacting sites were searched.", "eV": {"r²SCAN+rVV10": -0.71, "rev-vdW-DF2": -0.67, "RPBE": -0.15}, "agreement": "The slab's 2 methods with dispersion agree on the sign, and span 0.04 eV, or 6% of r²SCAN+rVV10's value. RPBE, without dispersion, has the same sign as r²SCAN+rVV10.", "zero_point_term_to_add_eV": {"r²SCAN+rVV10": 0.02}}, {"quantity": "reaction energy", "definition": "The energy of the path's end less that of the reactants apart. It's negative where the step releases energy. The product is the minimum in which this path ends, and may not be the lowest.", "eV": {"r²SCAN+rVV10": -4.78, "rev-vdW-DF2": -4.61, "RPBE": -3.57}, "agreement": "The slab's 2 methods with dispersion agree on the sign, and span 0.17 eV, or 4% of r²SCAN+rVV10's value. RPBE, without dispersion, has the same sign as r²SCAN+rVV10.", "zero_point_term_to_add_eV": {"r²SCAN+rVV10": -0.06}}, {"quantity": "reaction energy to the lowest product found", "definition": "The energy of the same bond's splitting, to the lowest product of a separate search over sites and conformers, which a learned potential proposed and DFT relaxed. No path to that product was calculated. This case's series take this value. In it C97 is bonded to H100, H99, H98, Ti77, Ti80 and Ti79; Cl101 is bonded to Ti73, Ti84 and Ti82.", "eV": {"r²SCAN+rVV10": -5.06, "rev-vdW-DF2": -4.9, "RPBE": -3.82}, "agreement": "The slab's 2 methods with dispersion agree on the sign, and span 0.16 eV, or 3% of r²SCAN+rVV10's value. RPBE, without dispersion, has the same sign as r²SCAN+rVV10."}], "notes": ["rev-vdW-DF2's values are less sure, since the program warned of the path's start and the path's end (unconfirmed state).", "RPBE's values are less sure, since the program warned of the path's start and the path's end (unconfirmed state)."], "states": {"about": "All of these are r²SCAN+rVV10's, unless a key names another method. An atom's number is its place in the cell, and a bonded neighbour is any atom within about 1.3 times the sum of the covalent radii, which at a saddle can be a mere contact. Energies count from the surface before the step, with any arriving gas far away. Stiff vibrations are the harmonic ones above 1300 cm⁻¹, of the atoms around the reacting bonds alone. Atoms' moments are Hirshfeld's. Where a molecule has no bound empty level, its LUMO is a state of its box. A d band's centre is taken from 10 eV below the Fermi level to 5 eV above. The dipole is the whole cell's, and is positive where its positive end is on top.", "in_order": [{"state": "the surface before the step", "is": "a minimum", "bonded_neighbours_Å": {"Ti73": "N70 2.06, N72 2.06, N61 2.06", "Ti74": "N71 2.06, N62 2.06, N61 2.06"}, "bader_charges_e": {"Ti73": 1.04, "Ti74": 1.04}, "moments_muB": {"cell": 9.29, "Ti73": 0.79, "Ti74": 0.79}, "work_function_eV": 4.57, "d_band_centres_from_the_fermi_level_eV": {"Ti73": 0.89, "Ti74": 0.89}, "cell's_moment_by_method_muB": {"r²SCAN+rVV10": 9.3, "rev-vdW-DF2": 7.4, "RPBE": 8.1}, "dipole_e_Å": 0.73}, {"state": "the arriving gas", "is": "a molecule of CH₃Cl", "lengths_Å": {"Cl101–C97": 1.78}, "stiff_vibrations_per_cm": [1375, 1478, 1479, 3071, 3168, 3169], "bonded_neighbours_Å": {"C97": "H100 1.09, H99 1.09, H98 1.09, Cl101 1.78", "Cl101": "C97 1.78"}, "bader_charges_e": {"C97": 0.17, "Cl101": -0.3}, "homo_lumo_gap_eV": {"r²SCAN+rVV10": 7.02}}, {"state": "the path's start", "is": "a minimum", "energy_eV": -0.71, "lengths_Å": {"Cl101–C97": 1.84, "Ti73–Cl101": 3.65, "Ti74–C97": 3.67}, "stiff_vibrations_per_cm": [1322, 1445, 1450, 3045, 3167, 3178], "bonded_neighbours_Å": {"Ti73": "N72 2.05, N61 2.05, N70 2.06", "Ti74": "N71 2.08, N61 2.08, N62 2.09, Cl101 2.51", "C97": "H100 1.09, H99 1.09, H98 1.09, Cl101 1.84", "Cl101": "C97 1.84, Ti74 2.51"}, "bader_charges_e": {"Ti73": 1.07, "Ti74": 1.19, "C97": 0.09, "Cl101": -0.43, "sum over the atoms from the gas": -0.16}, "moments_muB": {"cell": 8.97, "Ti73": 0.76, "Ti74": 0.62, "C97": 0.03, "Cl101": 0.12}, "work_function_eV": 3.74, "dipole_e_Å": 1.15, "other_bonds_since_the_reactants": "Ti74–Cl101 formed"}, {"state": "the path's end", "is": "a minimum", "energy_eV": -4.78, "lengths_Å": {"Cl101–C97": 3.62, "Ti73–Cl101": 2.48, "Ti74–C97": 2.43}, "stiff_vibrations_per_cm": [1301, 1324, 1378, 2749, 2782, 2993], "bonded_neighbours_Å": {"Ti73": "N61 2.05, N70 2.06, N72 2.06, Cl101 2.48", "Ti74": "N62 2.07, N61 2.08, N71 2.08, C97 2.43, Cl101 2.57", "C97": "H99 1.10, H100 1.12, H98 1.12, Ti78 2.33, Ti81 2.34, Ti74 2.43", "Cl101": "Ti83 2.48, Ti73 2.48, Ti74 2.57"}, "bader_charges_e": {"Ti73": 1.25, "Ti74": 1.4, "C97": -0.67, "Cl101": -0.81, "sum over the atoms from the gas": -1.52}, "moments_muB": {"cell": 6.58, "Ti73": 0.41, "Ti74": 0.28, "C97": 0.04, "Cl101": 0.09}, "work_function_eV": 4.2, "dipole_e_Å": 0.92, "other_bonds_since_the_reactants": "Ti74–Cl101, Ti78–C97, Ti81–C97 and Ti83–Cl101 formed"}]}, "structures": {"about": "Positions in Å of the reacting groups and the atoms that hold them, with the vacuum along +z. The minima and saddles are r²SCAN+rVV10's. The slab is periodic in its plane, so two bonded atoms may be printed a cell apart.", "the path's start": "N61 -3.45 8.96 13.10; N62 -3.45 11.94 13.09; N70 -6.04 7.46 13.08; N71 -6.04 10.45 13.10; N72 -3.45 5.98 13.08; Ti73 -4.31 7.46 14.20; Ti74 -4.32 10.45 14.27; Ti78 -4.31 13.45 14.20; Ti81 -1.72 11.96 14.20; Ti83 -6.90 8.95 14.21; C97 -4.04 11.49 17.78; H98 -4.68 12.33 17.52; H99 -4.17 11.17 18.81; H100 -3.00 11.67 17.53; Cl101 -4.59 10.08 16.73", "the path's end": "N61 -3.45 8.97 13.11; N62 -3.44 11.96 13.02; N70 -6.03 7.48 13.11; N71 -6.03 10.46 13.11; N72 -3.44 5.96 13.09; Ti73 -4.29 7.46 14.21; Ti74 -4.28 10.51 14.23; Ti78 -4.29 13.40 14.23; Ti81 -1.77 11.95 14.23; Ti83 -6.91 8.97 14.21; C97 -3.40 12.03 15.91; H98 -3.88 12.96 16.33; H99 -3.87 11.22 16.48; H100 -2.37 12.08 16.33; Cl101 -5.21 8.90 16.01"}, "notes_on_the_results": {"doubts": ["This slab's lowest state is magnetic in r²SCAN+rVV10, and more weakly so in RPBE, which wasn't checked against a measurement.", "The program warned of the electronic state or energy of the lowest product (unconfirmed state).", "The program warned of the lowest product in rev-vdW-DF2 (unconfirmed state).", "The program warned of the lowest product in RPBE (unconfirmed state).", "The program warned of the electronic state or energy of the surface before the step (unconfirmed state).", "The program warned of the electronic state or energy of the path's end (unconfirmed state)."]}, "run_times": ["search for the step's paths with the learned potential PET-MAD and D3(BJ) (101 atoms): 2,626 s on 16 vCPUs (AMD EPYC).", "starts for a second search with the learned potential PET-MAD and D3(BJ) (101 atoms): 264 s on 8 vCPUs (AMD EPYC).", "searches for saddles and their ends with a learned potential, and not DFT (101 atoms): 137 s on one shared H100.", "r²SCAN+rVV10 relaxation, with the learned potential PET-MAD choosing the steps, 7 runs (96 to 101 atoms): 735 to 3,690 s each on 32 vCPUs (Intel Xeon, Intel Xeon 6975P-C).", "r²SCAN+rVV10 single point, with a search for lower electronic states, 9 runs (96 to 101 atoms): 1,170 to 5,399 s each on 32 vCPUs (AMD EPYC 9755, Intel Xeon, Intel Xeon 6975P-C).", "r²SCAN+rVV10 relaxation of a molecule in the DFT code, with the learned potential PET-MAD choosing the steps (5 atoms): 13 s on 8 vCPUs (AMD EPYC).", "r²SCAN+rVV10 single point of a molecule in the DFT code, with a search for lower electronic states (5 atoms): 18 s on 8 vCPUs (AMD EPYC).", "r²SCAN+rVV10 search for saddles and their ends in the DFT code, with the learned potential PET-MAD choosing the steps (101 atoms): 28,960 s on 32 vCPUs (AMD EPYC).", "rev-vdW-DF2 single point, with a search for lower electronic states, 2 runs (96 to 101 atoms): 669 to 787 s each on 32 vCPUs (Intel Xeon, Intel Xeon 6975P-C).", "RPBE single point, with a search for lower electronic states, 2 runs (96 to 101 atoms): 711 to 1,179 s each on 32 vCPUs (AMD EPYC 9755, Intel Xeon 6975P-C).", "rev-vdW-DF2 single point of a molecule in the DFT code, with a search for lower electronic states (5 atoms): 14 s on 8 vCPUs (AMD EPYC).", "RPBE single point of a molecule in the DFT code, with a search for lower electronic states (5 atoms): 7 s on 8 vCPUs (AMD EPYC).", "rev-vdW-DF2 single points on 2 structures in the DFT code, with a search for lower electronic states (101 atoms): 1,436 s on 32 vCPUs (AMD EPYC 9755).", "RPBE single points on 2 structures in the DFT code, with a search for lower electronic states (101 atoms): 1,271 s on 32 vCPUs (Intel Xeon 6975P-C).", "r²SCAN+rVV10 force constants by finite differences in the DFT code, 3 runs (96 to 101 atoms): 2,921 to 4,546 s each on 32 vCPUs (AMD EPYC 9755).", "r²SCAN+rVV10 force constants by finite differences in the DFT code (5 atoms): 79 s on 8 vCPUs (AMD EPYC)."]}